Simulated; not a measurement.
{"series": "added Br (3/4 for each (1×1) cell), on bare bcc (110) faces of the class: metal", "what_changes": "the material, and with it the slab's cell and thickness", "about": "These values are gathered from the members' own records, and the series may have further members that aren't given here. A pair of members is compared in the methods that have both. The methods disagree on it if two put it in opposite orders, each by more than any stated margin, and it's otherwise too close to tell if one is within that margin. Signs are counted likewise. A percentage is null where the mean size is within the margin. Agreement between methods doesn't show that they're right.", "quantities": [{"quantity": "the mean energy of 1/2 Br₂(g) → Br(surface), in eV", "methods_and_checks": ["r²SCAN+rVV10, on the lowest structures that a search on learned potentials and DFT's relaxations found. A mean or a change counts from the starting surface. RPBE and rev-vdW-DF2 are single points on the r²SCAN+rVV10 structures and lattice, and of those only rev-vdW-DF2 has dispersion. The cell keeps the untreated lattice, so a modified layer can be strained. Energies have no zero-point, thermal or spin–orbit terms, and none is a barrier. Against measurements, r²SCAN+rVV10 overbound atoms on metals by a mean 12% of their bonds (28% for halogens), where RPBE erred by 5%, and its shifts of levels were off by 38%. Both missed our marks."], "members": [{"member": "bare Mo(110), at 10.7 per nm²", "note": "The added atoms lie on the surface, and break none of its back bonds.", "r²SCAN+rVV10": -2.21, "RPBE": -1.38, "rev-vdW-DF2": -2.01}, {"member": "bare Nb(110), at 9.8 per nm²", "note": "The added atoms lie on the surface, and break none of its back bonds. DFT also reached a lower structure, which doesn't count, as Br had come off it. The lowest that doesn't count lies 0.42 eV a cell below this one (2% of the first reaction's size).", "r²SCAN+rVV10": -2.86, "RPBE": -1.95, "rev-vdW-DF2": -2.54}, {"member": "bare W(110), at 10.6 per nm²", "note": "The added atoms lie on the surface, and break none of its back bonds.", "r²SCAN+rVV10": -2.16, "RPBE": -1.31, "rev-vdW-DF2": -1.95}], "agreement": {"margin": 0.03, "all methods": {"on_each_member's_sign": {"agree": 3, "disagree": 0}, "on_each_pair's_order": {"agree": 3, "disagree": 0}}, "RPBE against r²SCAN+rVV10": {"on_each_member's_sign": {"agree": 3, "disagree": 0}, "on_each_pair's_order": {"agree": 3, "disagree": 0}, "mean_difference": 0.863, "mean_absolute_difference_as_percent_of_the_mean_size": 35.8, "mean_absolute_difference_in_changes_between_members_as_percent_of_their_mean_size": 11.4}, "rev-vdW-DF2 against r²SCAN+rVV10": {"on_each_member's_sign": {"agree": 3, "disagree": 0}, "on_each_pair's_order": {"agree": 3, "disagree": 0}, "mean_difference": 0.243, "mean_absolute_difference_as_percent_of_the_mean_size": 10.1, "mean_absolute_difference_in_changes_between_members_as_percent_of_their_mean_size": 17.1}}}, {"quantity": "the change of the work function, in eV", "methods_and_checks": ["r²SCAN+rVV10, on the lowest structures that a search on learned potentials and DFT's relaxations found. A mean or a change counts from the starting surface. RPBE and rev-vdW-DF2 are single points on the r²SCAN+rVV10 structures and lattice, and of those only rev-vdW-DF2 has dispersion. The cell keeps the untreated lattice, so a modified layer can be strained. Energies have no zero-point, thermal or spin–orbit terms, and none is a barrier. Against measurements, r²SCAN+rVV10 overbound atoms on metals by a mean 12% of their bonds (28% for halogens), where RPBE erred by 5%, and its shifts of levels were off by 38%. Both missed our marks."], "members": [{"member": "bare Mo(110), at 10.7 per nm²", "r²SCAN+rVV10": 0.48, "RPBE": 0.43, "rev-vdW-DF2": 0.35}, {"member": "bare Nb(110), at 9.8 per nm²", "r²SCAN+rVV10": -0.66, "RPBE": -0.6, "rev-vdW-DF2": -0.6}, {"member": "bare W(110), at 10.6 per nm²", "r²SCAN+rVV10": 0.0, "RPBE": -0.03, "rev-vdW-DF2": -0.06}], "agreement": {"margin": 0.03, "all methods": {"on_each_member's_sign": {"agree": 2, "disagree": 0, "too_close_to_tell": 1}, "on_each_pair's_order": {"agree": 3, "disagree": 0}}, "RPBE against r²SCAN+rVV10": {"on_each_member's_sign": {"agree": 2, "disagree": 0, "too_close_to_tell": 1}, "on_each_pair's_order": {"agree": 3, "disagree": 0}, "mean_difference": -0.00667, "mean_absolute_difference_as_percent_of_the_mean_size": 12.3, "mean_absolute_difference_in_changes_between_members_as_percent_of_their_mean_size": 9.6}, "rev-vdW-DF2 against r²SCAN+rVV10": {"on_each_member's_sign": {"agree": 2, "disagree": 0, "too_close_to_tell": 1}, "on_each_pair's_order": {"agree": 3, "disagree": 0}, "mean_difference": -0.0433, "mean_absolute_difference_as_percent_of_the_mean_size": 21.9, "mean_absolute_difference_in_changes_between_members_as_percent_of_their_mean_size": 16.7}}}]}